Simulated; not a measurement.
{"fragment": "CH3N(C)CHCH(O)N(CH2)CH3", "formula": "C6H10N2O", "face": "Co(0001)", "about": "Part of a network of reactions for the thermal atomic layer deposition of Co on itself. The slab was cut from the crystal at rev-vdW-DF2's lattice (a = 2.478, c = 4.003 Å), and is 6.0 Å thick, with its lowest 50% of atoms held. It's a magnet in rev-vdW-DF2, with up to 1.7 μB on an atom, and the learned potentials that proposed its structures take no spin. In rev-vdW-DF2's tests of this slab with Cl, CO and an adatom, a finer k-mesh than the energies' moved an energy of adsorption by up to 0.02 eV (1.2%), a wider cell (where the site was the same) by 0.01 eV (0.7%), and more held layers by 0.02 eV (0.9%), where the percentages are of those energies' mean size. r²SCAN+rVV10 makes the clean slab a stronger magnet than rev-vdW-DF2 does (1.80 μB an atom against 1.67), and can stand apart on it: counted from CH₄ and H₂, it puts a C atom 0.67 eV higher, against at most 0.13 on the pure metals without spin.", "method": "Plane-wave PAW DFT. rev-vdW-DF2 made the structures and vibrations, from starts that learned potentials proposed, and r²SCAN+rVV10, optB88-vdW and RPBE are single points on those structures. optB88-vdW is close kin to rev-vdW-DF2, so their agreement shows little, and RPBE has no dispersion, so it binds large fragments too weakly. A star marks what is adsorbed. Each fragment is alone in its cell on a clean face, where a film that grows is crowded and rough. Energies are electronic, with no zero-point energy unless they say so. The slab is Co64, with its lowest 32 atoms held, in a cell of 0.85 nm² by 22.5 Å, with a dipole correction. Its k-mesh is 2×2 shifted for structures and 3×3 shifted for energies, which are extrapolated from a Gaussian smearing of 0.2 eV. Each energy had a search for lower electronic states. rev-vdW-DF2's also tested for a magnet, and the other methods have spin only where it found one. Free molecules and solids were relaxed in rev-vdW-DF2 too, in cells and meshes of their own, and each method has one cutoff for them and the slab. Atoms count as bonded within 1.22 times the sum of their covalent radii plus 0.1 Å, and hollows of different stacking aren't told apart. Wavenumbers are with the slab held still, so by the reduced mass the stretch of a bond to one of its atoms is too low, by up to about half where that atom is much the lighter.", "search": "The learned potential PET-MAD relaxed 112 starts, which were made by docking it at random sites. It then tried 96 changes to the lowest. Another learned potential relaxed 144 more starts. DFT relaxed 5 of the proposed structures.", "known_errors": ["Against 9 binding energies of H, O and small molecules on Ru, Rh and Ir, derived from measurements, the mean absolute error was 0.33 eV (29% of the mean size) in rev-vdW-DF2, 0.49 (43%) in r²SCAN+rVV10, 0.33 (29%) in optB88-vdW and 0.29 (25%) in RPBE. In rev-vdW-DF2, all of them were too strong. RPBE's error is mostly that of NH₃ and two alkanes, which it binds too weakly or not at all. In rev-vdW-DF2, 7 differences between them of over 0.2 eV (0.61 on average) were 25% off, and 100% had the right sign. So rev-vdW-DF2 missed our pass mark (0.2 eV and 25%, with differences under 50% off and 85% right in sign). Trends between faces are barely tested. No measured case had a halogen, a precursor or a large ligand, or was on Mo or a compound.", "A random 75 early fragments were searched again, about three times as hard and from another seed. In rev-vdW-DF2 that found a state over 0.1 eV lower (3% of a mean formation energy) in 6 of them, by at most 0.8 eV. The larger ones among them had had about 50 to 65 starts on PET-MAD, where later ones have 112."], "first_starts_that_became_something_else_on_PET-MAD": {"CH3N(C)CHC(O)N(CH2)CH3* + H*": 16, "CH3N(C)CHCHO* + CH3NCH2*": 7, "CH3N(C)CHCH(O)N(CH)CH3* + H*": 3, "cyclo[CCH(CH(N(CH2)(CH3))(O))N(CH3)]*": 3, "others": 23}, "formation_energy_eV": {"reaction": "6 CH4(g) + 2 NH3(g) + H2O(g) → CH3N(C)CHCH(O)N(CH2)CH3* + 11 H2(g)", "rev-vdW-DF2": 6.88, "r²SCAN+rVV10": 8.15, "optB88-vdW": 6.89, "RPBE": 10.86, "range": "3.98 eV, 49% of their mean size (1.27 eV without RPBE)", "signs": "agree"}, "in_rev-vdW-DF2": {"bonded": "C to 3 Co; N to 1 Co (×2); C to 1 Co; O to 1 Co; C to 2 Co", "bonds_to_the_slab_Å": {"C1–Co(s)": [1.83, 1.88, 1.92], "N2–Co(s)": [2.15], "C7–Co(s)": [2.01], "O11–Co(s)": [1.91], "N12–Co(s)": [1.97], "C13–Co(s)": [2.08, 2.24]}, "own_bonds_Å": {"C1–N2": 1.38, "N2–C3": 1.47, "N2–C7": 1.49, "C7–C9": 1.55, "C9–O11": 1.35, "C9–N12": 1.55, "N12–C13": 1.45, "N12–C16": 1.47}, "bader_charge_e": -1.31, "bader_charges_e": {"C1": -0.1, "N2": -1.04, "C3": 0.3, "C7": 0.1, "C9": 0.85, "O11": -1.09, "N12": -0.94, "C13": 0.02, "C16": 0.3}, "work_function_eV": {"clean": 5.21, "with_it": 3.67}, "d_band_centre_of_the_bonded_atoms_when_clean_eV": -1.39, "moment_of_the_cell_μB": {"clean": 106.89, "with_it": 103.74}, "largest_move_of_a_slab_atom_Å": 0.14, "wavenumbers_cm-1": "96 109 133 187 195 199 239 256 290 304 323 362 374 405 425 461 474 499 551 618 636 675 760 817 848 892 960 1015 1017 1068 1086 1095 1126 1131 1175 1204 1235 1244 1287 1300 1324 1382 1391 1422 1423 1431 1448 2750 2771 2900 2909 2920 2927 2987 3007 3015 3041", "poses_and_their_eV_above_it_on_the_structures_mesh": [["C to 3 Co; N to 1 Co (×2); C to 1 Co; O to 1 Co; C to 2 Co", 0.0], ["C to 3 Co (×2); C to 1 Co; O to 1 Co; N to 1 Co", 0.04], ["C to 3 Co; N to 1 Co (×2); C to 1 Co (×2); O to 1 Co", 0.06], ["C to 3 Co; N to 1 Co (×2); C to 1 Co; O to 1 Co; C to 2 Co", 0.09], ["C to 3 Co; N to 1 Co (×2); C to 1 Co (×2); O to 1 Co", 0.22]], "structure_Å": "C1 0.00 0.00 1.18; N2 0.34 1.03 2.03; C3 -0.51 1.36 3.19; H4 -0.57 2.45 3.30; H5 -0.08 0.91 4.10; H6 -1.51 0.94 3.01; C7 1.76 1.46 1.99; H8 2.36 0.75 2.60; C9 1.90 2.92 2.47; H10 1.88 3.00 3.58; O11 0.96 3.73 1.93; N12 3.32 3.42 2.08; C13 3.43 4.82 1.76; H14 2.50 5.38 2.03; H15 4.31 5.29 2.23; C16 4.37 2.86 2.95; H17 4.16 3.13 4.00; H18 5.34 3.27 2.64; H19 4.40 1.77 2.83; Co(s) -1.38 -0.69 0.11; Co(s) 1.16 -0.78 -0.01; Co(s) -0.15 1.49 -0.01; Co(s) 2.34 1.38 0.06; Co(s) 1.02 3.63 0.02; Co(s) 3.58 3.54 0.13; Co(s) 2.36 5.74 0.02"}, "run_times": ["a search for a fragment's poses with the learned potential PET-MAD (83 atoms): 992 s on 16 vCPUs (AMD EPYC).", "relaxations with a learned potential, and not DFT (83 atoms): 34 s on one shared H100.", "rev-vdW-DF2 relaxation of a slab, 6 runs (64 to 83 atoms): 82 to 376 s each on 16 vCPUs (AMD EPYC, Intel Xeon).", "rev-vdW-DF2 single point on a slab, with a search for lower electronic states, 4 runs (64 to 83 atoms): 138 to 573 s each on 16 vCPUs (AMD EPYC, Intel Xeon).", "r²SCAN+rVV10 single point on a slab, with a search for lower electronic states, 2 runs (64 to 83 atoms): 241 to 944 s each on 16 vCPUs (AMD EPYC, Intel Xeon).", "optB88-vdW single point on a slab, with a search for lower electronic states, 2 runs (64 to 83 atoms): 277 to 567 s each on 16 vCPUs (Intel Xeon).", "RPBE single point on a slab, with a search for lower electronic states, 2 runs (64 to 83 atoms): 124 to 255 s each on 16 vCPUs (AMD EPYC, Intel Xeon).", "rev-vdW-DF2 force constants of an adsorbate by finite differences in the DFT code, 4 runs (83 atoms): 770 to 1,649 s each on 16 vCPUs (Intel Xeon)."]}